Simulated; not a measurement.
{"formula": "CoIn2SnO6", "space_group": "R3", "property": "refractive index and optical absorption", "method": {"name": "r²SCAN+U by independent particles, moved to HSE06's gap, without excitons, local fields, phonons or spin–orbit coupling", "program": "dft", "known_error": "We have no test on magnets, and in our tests on 54 other crystals with direct gaps over 1.2 eV, it missed the refractive index measured below the gap by 3% on average."}, "notes": ["In a magnet one shift for all transitions is crude, and those within an ion's own shell, which colour many such crystals, are missing.", "The onsets share the error of HSE06's gap. In our tests on 44 magnetic insulators of 3d metals, HSE06 missed the measured gap, mostly an edge of absorption, by 0.7 eV on average, and was usually too wide.", "The remaining notes are on the crystal's structure and ground state.", "In our tests on oxides, the gap in r²SCAN with a U missed measured ones by 0.5 eV on average, and was about as often too wide as too narrow.", "r²SCAN+U can choose the wrong magnetic order, or give one to a crystal that really has none."], "structure": {"cell": {"a": 5.403, "c": 14.303}, "sites": [["Co", "3a", 0, 0, 0], ["In", "3a", 0, 0, 0.2167], ["In", "3a", 0, 0, 0.718], ["Sn", "3a", 0, 0, 0.5067], ["O", "9b", 0.0121, 0.7124, 0.6056], ["O", "9b", 0.0205, 0.3131, 0.1075]], "relaxed_in": "r²SCAN+U (U = 2.3 eV on Co)", "starting_structure": "a calculated one from the Alexandria database"}, "values": {"refractive_index_at_long_wavelengths": 2.03, "electronic_permittivity": 4.1, "refractive_index_at_589_nm": 2.09, "refractive_index_at_589_nm_by_polarisation": {"across c": 2.11, "along c": 2.05}, "birefringence_at_long_wavelengths": 0.049, "birefringence_at_589_nm": 0.055, "abbe_number": null, "onset_of_direct_absorption_at_1_per_μm_eV": 3.3, "onset_above_band_gap_eV": 1.15, "onset_of_direct_absorption_at_10_per_μm_eV": 4.12, "direct_absorption_at_589_nm_per_μm": 0, "efficiency_of_an_ideal_solar_cell_0.5_μm_thick_by_direct_absorption_percent": 3.9}, "ground_state": {"method": "r²SCAN+U", "program": "dft", "energy_above_hull_meV_per_atom": 26, "magnetic_order": "antiferromagnetic"}, "notes_on_the_results": {"notes": ["Every transition is moved up by 0.73 eV, which makes the least direct gap 2.15 eV, as in HSE06. That is also its band gap.", "The transition across r²SCAN+U's least direct gap is weak: its Kane energy 2|p|²/m is 0.03 eV, as a mean over polarisations (0.04 across c and 0.00 along c). The first transition at that point whose mean Kane energy is 1 eV or more lies 1.36 eV higher.", "Direct absorption that is under 1 per μm, but can still matter in a thick piece, begins at the least direct gap of 2.15 eV.", "Some polarisation reaches 1 per μm at 3.21 eV, and at 3.44 eV all of them do, a spread of 0.23 eV. By axis, it is first reached at 3.23 eV across c and 3.43 eV along c.", "Up to 9 eV, the mean ε₂, smoothed, has a peak of 3.3 at 8.0 eV.", "The mean index rises by 0.0528 from 656 to 486 nm, for an Abbe number of 20.6, which doesn't count, since the crystal absorbs at or near those wavelengths.", "Sunlight (AM1.5G) offers 11.6 mA/cm² above the band gap of 2.15 eV, of which a film 500 nm thick on a mirror, with no reflection at its front, absorbs 2.4. With only the radiative loss of a perfect absorber with that gap, a film's efficiency would be 3.9%."]}, "run_times": {"this_property": ["HSE06 single point with band energies (20 atoms, 36 k-points, bands at 1 k-point, spin-polarised): 4.4 min on 16 vCPUs (AMD EPYC).", "r²SCAN+U single point with independent-particle optics, 2 runs (20 atoms, 200 k-points, spin-polarised): 2.0 min (1 k-point for the optics, 36 empty bands) and 23 min (65 empty bands) on 16 vCPUs (AMD EPYC).", "Together these used 7.8 vCPU-hours."]}}